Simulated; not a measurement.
{"property": "cleavage", "host": "TaP", "host_structure": "NbAs-type", "plane": "(0 0 1)", "series": ["The cleavage of NbAs-type TaP", "The cleavage of NbAs-type crystals on (0 0 1)"], "definition": "The work of separation is the energy to part the crystal at a cut, per unit area, and so is the sum of the two new faces' energies. The rigid one moves the two sides apart with no atom relaxed, and the traction is its slope with the opening. The cut is the one with the lowest relaxed work that was found in the plane's own cell, and the lowest work also counts any wider cell that was searched. Griffith's toughness is the stress intensity at which a sharp mode-I crack on this plane releases the lowest work, by anisotropic elasticity in plane strain. It is given as a range over the directions of the crack's front. It leaves out lattice trapping and plastic flow, so a ductile metal's real toughness is far higher. The z axis is the plane's normal, so a slab's upper face is (0 0 1).", "method": "r²SCAN in VASP 6.6.1 (a patched build), on 12 atoms that are 17.1 Å thick, in a cell of 3.32 × 3.32 Å, with about 12.5 Å of vacuum once they're apart. The learned potential PET-MAD ranked 3 cuts of the plane's own cell, and searched the lowest for other forms, in 62 relaxations from shakes and bursts of heat. It searched 3 doubled cells and the 2×2 one likewise, for reconstructions and stepped cuts, in 769 more. r²SCAN then relaxed the starts that are listed, and every value and structure here is DFT's. No atom was added or removed, and a reconstruction of a longer period would be missed. Proposed forms in which a layer peels off were left out, since in a metastable crystal they begin another phase. So were clean faces on which the search's heat or hard shakes had put an atom on another element's site, or sunk one metal below another, which takes diffusion. The slab's middle, with 4 of its atoms, was held as in the crystal. The rest was relaxed on 72 k-points, and the energy is on 196 k-points, with Methfessel–Paxton smearing of 0.2 eV and, where its faces differ, a dipole correction. A relaxation had that only if the slab has a gap and its two vacuum levels differ by over 1 eV. The closed cell has the same points in the plane, and its cut was opened by lengthening its third vector, with fewer points along that as it opens, which can move the curve's tail by up to 3% of the work. All values are from plane waves to 600 eV and the PAW datasets Ta_sv_GW and P_h. Stresses were corrected for the basis's Pulay stress. Moments, parallel on each face, were tried on any d elements among the atoms that lose bonds. A magnetic state is given if it's over 4 meV lower, so where moments are just setting in, a traction can be too high by a few per cent of the peak. PBEsol, RPBE and r²SCAN+rVV10 repeated the key energies, and the traction at r²SCAN's peak, as single points on its structures, strained to their own lattices, but for r²SCAN+rVV10, which is on r²SCAN's. The other functionals had the starting moments of r²SCAN's magnetic states, and tried no others. Bader's charges are from critic2. Neighbours are listed out to 3.08 Å, or to 1.22 times the nearest one's distance if that is more, and gaps are those on the k-mesh. There is no spin–orbit coupling, zero-point motion or temperature.", "known_errors": "The main method missed its check against published measurements, most of them taken from abstracts or at second hand: Griffith's toughness was off by 64% (1.3 MPa√m) at the median of 12 measured planes of metallic crystals, and too low in 9, as plastic flow adds to the real one, and the order was right in 60% of the pairs whose measurements differ by over 30%. The plane of lowest toughness was one that is seen to cleave most readily in 36 of 47 crystals. In a sample of planes, a finer k-mesh or a thicker slab moved the work by under 1%, but by 3% where a face reconstructs deeply. Single points in a second code, our DFT code, on the same structures gave most works within 2%, and all within about 4%. With dispersion a slab still attracts its images: twice the vacuum raised such functionals' works by up to 0.013 J/m², which is 3% of a layered crystal's. A harder search of the wider cells was then added wherever a wider form competes, except in metallic elements, but such a plane may have a still lower one. The traction is that of the cut of the lowest rigid work, and on the learned potential another cut's peak is over 10% lower in 4% of planes.", "doubts": ["Some of these results are doubtful; see the notes after them."], "rigid_work_of_separation_J_per_m2": {"r2SCAN": 5.38, "PBEsol": 5.57, "RPBE": 4.66, "r2SCAN+rVV10": 5.94}, "relaxed_work_of_separation_J_per_m2": {"r2SCAN": 3.57, "PBEsol": 3.88, "RPBE": 3.0, "r2SCAN+rVV10": 4.1}, "agreement_on_the_lowest_work": "The methods span 1.1 J/m², or 30% of their mean size.", "peak_traction_GPa": {"r2SCAN": 39.0, "PBEsol": 40.0, "RPBE": 35.1, "r2SCAN+rVV10": 40.4}, "agreement_on_the_traction": "The methods span 5.3 GPa, or 14% of their mean size.", "opening_at_the_peak_r2SCAN_ang": 0.6, "Griffith_toughness_r2SCAN_MPa_sqrt_m": [1.02, 1.03], "stiffness_along_the_normal_r2SCAN_GPa": 312, "cut": {"bonds_broken_in_the_cell": "2 Ta–P of 2.52 Å", "outermost_atoms": "1 Ta on the upper face and 1 P on the lower", "gap_between_its_atomic_planes_ang": 1.9, "bonds_broken_per_nm2": 18.1, "rigid_work_per_broken_bond_r2SCAN_eV": 1.85}, "perfect_crystal_r2SCAN": {"space_group": "I4_1md (109)", "conventional_cell_to_which_the_indices_refer": {"a_ang": 3.323, "c_ang": 11.389}, "atoms": [{"element": "P", "neighbours_ang": "6 Ta at 2.530", "bader_charge_e": -1.29}, {"element": "Ta", "neighbours_ang": "6 P at 2.530", "bader_charge_e": 1.29}]}, "rigid_opening_r2SCAN": {"columns": ["opening_ang", "energy_J_per_m2", "traction_GPa", "largest_moment_muB"], "rows": ["0 | 0.0 | -0.05 | –", "0.15 | 0.155 | 19.2 | –", "0.3 | 0.538 | 30.8 | –", "0.45 | 1.05 | 36.9 | –", "0.6 | 1.623 | 39.0 | –", "0.8 | 2.389 | 36.5 | –", "1.05 | 3.227 | 30.2 | –", "1.4 | 4.09 | 19.3 | 0.35", "1.9 | 4.78 | 8.83 | 0.54", "2.6 | 5.146 | 2.98 | 0.63", "3.6 | 5.304 | 0.7 | 0.66", "apart | 5.382 | – | 0.64"]}, "starts_on_the_coarser_mesh_r2SCAN": [{"start": "the rigid cut", "work_J_per_m2": 5.31}, {"start": "the potential's lowest", "work_J_per_m2": 3.57, "ended": "as the one given"}, {"start": "a shake of the best", "work_J_per_m2": 3.57}], "relaxed_slab_r2SCAN": {"work_function_eV": {"upper_face": 4.37, "lower_face": 5.61}, "outermost_atoms_of_the_upper_face": [{"element": "P", "depth_ang": 0.0, "moved_outwards_ang": 0.75, "moved_sideways_ang": 1.66, "neighbours_ang": "4 Ta at 2.524, 1 Ta at 2.731", "bader_charge_e": -1.17}, {"element": "Ta", "depth_ang": 0.92, "moved_outwards_ang": -1.12, "moved_sideways_ang": 1.66, "neighbours_ang": "4 P at 2.524, 1 P at 2.705, 4 Ta at 2.966", "bader_charge_e": 1.15}], "outermost_atoms_of_the_lower_face": [{"element": "P", "depth_ang": 0.0, "moved_outwards_ang": 0.04, "moved_sideways_ang": 0.0, "neighbours_ang": "4 Ta at 2.539", "bader_charge_e": -1.04}, {"element": "Ta", "depth_ang": 0.96, "moved_outwards_ang": 0.02, "moved_sideways_ang": 0.0, "neighbours_ang": "6 P at 2.536", "bader_charge_e": 1.48}], "structure": {"cell_ang": [[3.323, 0.0, 0.0], [0.0, 3.323, 0.0], [0.0, 0.0, 27.7]], "atoms_ang": ["P 0.002 -0.002 6.213", "Ta 1.663 -1.663 7.174", "P 1.663 -0.002 9.081", "Ta 0.002 -1.663 10.045", "P 1.663 -1.663 11.944", "Ta 3.325 -3.325 12.892", "P 3.325 -1.663 14.792", "Ta 1.663 -3.325 15.739", "P 3.325 -3.325 17.610", "Ta 4.986 -4.986 18.505", "P 4.986 -4.986 21.236", "Ta 3.325 -6.647 20.315"]}}, "notes_on_the_results": {"doubts": ["From either of two starts, a single point for PBEsol's value kept under half the moments of the state that it repeats, so it may be another magnetic state's.", "From either of two starts, a single point for RPBE's value kept under half the moments of the state that it repeats, so it may be another magnetic state's.", "r²SCAN gave the host's atoms at the faces moments of up to 0.64 μB, though the crystal isn't a magnet. It tends to overstate metals' magnetism.", "Even in the plane's own cell, the clean faces are a reconstruction that the search found, and which may need heat to form. Relaxed as they were cut, their work without spin is 1.75 J/m², or 49%, higher."]}, "run_times": ["r²SCAN relaxation of the crystal, in VASP (4 atoms): 1,282 s on 16 vCPUs (AMD EPYC).", "a search of cuts and their faces on the learned potential PET-MAD (12 atoms): 125 s on 16 vCPUs (AMD EPYC).", "r²SCAN relaxation of a slab, in VASP, 2 runs (12 atoms): 339 to 982 s each on 16 vCPUs (AMD EPYC, Intel Xeon).", "r²SCAN trial of moments, in VASP (12 atoms): 563 s on 16 vCPUs (AMD EPYC).", "r²SCAN relaxation of a slab, from a shake, in VASP (12 atoms): 709 s on 16 vCPUs (AMD EPYC).", "r²SCAN single point of the closed cell, in VASP (12 atoms): 286 s on 16 vCPUs (Intel Xeon).", "r²SCAN single point of a slab, in VASP, 2 runs (12 atoms): 771 to 1,682 s each on 16 vCPUs (AMD EPYC, Intel Xeon).", "r²SCAN single point of a partly opened cut, in VASP, 10 runs (12 atoms): 481 to 5,248 s each on 16 vCPUs (AMD EPYC, Intel Xeon).", "PBEsol relaxation of the crystal, in VASP (4 atoms): 217 s on 16 vCPUs (AMD EPYC).", "PBEsol single point of the closed cell, in VASP (12 atoms): 135 s on 16 vCPUs (AMD EPYC).", "PBEsol single point of a slab, in VASP, 3 runs (12 atoms): 524 to 3,467 s each on 16 vCPUs (AMD EPYC).", "PBEsol single point of a partly opened cut, in VASP (12 atoms): 121 s on 16 vCPUs (AMD EPYC).", "RPBE relaxation of the crystal, in VASP (4 atoms): 150 s on 16 vCPUs (Intel Xeon).", "RPBE single point of the closed cell, in VASP (12 atoms): 83 s on 16 vCPUs (AMD EPYC).", "RPBE single point of a slab, in VASP, 3 runs (12 atoms): 390 to 1,078 s each on 16 vCPUs (AMD EPYC, Intel Xeon).", "RPBE single point of a partly opened cut, in VASP (12 atoms): 129 s on 16 vCPUs (AMD EPYC).", "r²SCAN+rVV10 single point of the closed cell, in VASP (12 atoms): 270 s on 16 vCPUs (AMD EPYC).", "r²SCAN+rVV10 single point of a slab, in VASP, 2 runs (12 atoms): 833 to 1,435 s each on 16 vCPUs (AMD EPYC).", "r²SCAN+rVV10 single point of a partly opened cut, in VASP (12 atoms): 241 s on 16 vCPUs (AMD EPYC).", "a search of faces in a wider cell on the learned potential PET-MAD, 4 runs (24 to 48 atoms): 293 to 826 s each on 16 vCPUs (Intel Xeon).", "r²SCAN phonons and stiffness of the unstrained crystal, in VASP (32 atoms): 9,645 s on 32 vCPUs (AMD EPYC)."]}